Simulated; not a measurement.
{"formula": "BaMgPtAl", "space_group": "R3m", "property": "orbital make-up of the electronic states", "method": {"name": "r²SCAN, with Löwdin's projections of the states", "program": "our DFT code", "known_error": "In our tests on 61 crystals, our DFT code and VASP agreed within 0.05 eV on a centre and 1 point on a share nine times in ten, but another choice of orbitals often changes a share by 10 to 60% of itself, and typically moves a centre by 0.1 eV, or by 0.3 for an early metal's d and 0.7 for a metal's p."}, "notes": ["Our DFT code projects the states on free atoms' orbitals, made orthogonal by Löwdin's method, and our own script averages over energy, so counts and shares are approximate.", "A shell's centre is the mean energy of the middle 80% of its filled states, over all its element's atoms, and its marks are the means around their 10% and 90% points. Its count includes its share of the bonds, so a formally empty shell has one too.", "Energies are from the Fermi level, and states are counted down to −12 eV, or −17 for Ba 5p and Al 3p. A shell may have gaps between its marks, so its centre is a mean and needn't be a level. Weight in a distant band can pull a mark far out, and the centre too.", "Densities of states are of both spins, and are converged to about 5%, except beside narrow peaks and in dips. Those at the Fermi level are averaged over about 0.1 eV, so beside a steep edge they take in its tail.", "The rest of the states lies in shells that aren't named, such as most elements' outer s, or in no orbital, as between the atoms. Most metals' empty p shells aren't projected on, so their neighbours' counts and shares take in part of that weight.", "The empty d shell of Ba is projected on for the shares, and not for the counts.", "The d shell of Ba is wide enough to take in part of the neighbours' states, so its weight at the Fermi level can be too high.", "These states are calculated without spin–orbit coupling, which would split Ba 5p and Pt 5d."], "structure": {"cell": {"a": 4.455, "c": 18.722}, "sites": [["Ba", "3a", 0, 0, 0], ["Mg", "3a", 0, 0, 0.1833], ["Pt", "3a", 0, 0, 0.4661], ["Al", "3a", 0, 0, 0.7956]], "relaxed_in": "r²SCAN", "starting_structure": "a calculated one from the Alexandria database"}, "values": {"filled_shells": {"Ba 5p": {"electrons_per_atom": 6.0, "centre_eV": -14.25, "lower_mark_eV": -14.4, "upper_mark_eV": -14.1}, "Pt 5d": {"electrons_per_atom": 9.3, "centre_eV": -3.4, "lower_mark_eV": -4.6, "upper_mark_eV": -2.5}, "Al 3p": {"electrons_per_atom": 2.8, "centre_eV": -2.61, "lower_mark_eV": -5.6, "upper_mark_eV": -0.3}}, "states_at_the_fermi_level_per_eV_per_atom": 0.49, "mean_states_per_eV_per_atom_in_ranges_from_the_fermi_level": {"−1.5 to 0 eV": 0.47, "−0.3 to 0 eV": 0.55, "0 to 0.3 eV": 0.67, "0 to 1.5 eV": 0.67}, "shares_at_the_fermi_level_percent": {"Ba 5d": 37, "Al 3p": 29, "Pt 5d": 10, "the rest": 24}, "states_at_the_fermi_level_per_eV_per_atom_of_its_element": {"Ba 5d": 0.71, "Pt 5d": 0.19, "Al 3p": 0.57}}, "ground_state": {"method": "r²SCAN", "program": "our DFT code", "energy_above_hull_meV_per_atom": 97, "magnetic_order": "none"}, "notes_on_the_results": {"notes": ["Within 1.5 eV of the Fermi level the density of states, per eV and atom and averaged over about 0.1 eV, is highest (0.98) at +0.45 eV. Within 1.5 eV of the Fermi level it is lowest (0.31) at the lower end of that range."]}, "run_times": {"this_property": ["Our DFT code, r²SCAN single point with density of states, 2 runs (4 atoms, 9×9×9 k-mesh, 17×17×17 k-mesh for the density of states): 18 to 20 s each on 16 vCPUs (AMD EPYC).", "Of these, the runs added for the analysis of the shells (methods run: r²SCAN) used 5.3 vCPU-minutes.", "Of these, the runs added for the analysis of the Fermi level (methods run: r²SCAN) used 4.8 vCPU-minutes.", "A calculation may also rest on runs that weren't added for it."]}}